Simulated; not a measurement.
{"formula": "K6Co3Br14", "space_group": "P3", "property": "relaxed structure and formation energy", "method": {"name": "r²SCAN+U+rVV10 (U = 2.3 eV on Co)", "program": "dft", "known_error": "On oxides and halides with a U in our tests, it missed measured formation enthalpies by 0.03 eV per atom and volumes by 2% on average. Its competing phases and elements may have used any of our builds. Put on one zero, their energies agreed within 0.13 meV per atom in nine of ten, but about one magnetic run in fifty ended in another state."}, "notes": ["A learned potential took the relaxation's first steps, and DFT finished it. No distortion of lower symmetry was looked for, except any that an order of spins or orbitals brings, so the crystal may be unstable against one.", "The hull is built from a list of measured and predicted phases of these elements, in the same method. Most of those were relaxed by a learned potential and then loosely by DFT, which in a few left the potential's cell as it was.", "The energies of the metals with a U, and of O₂, F₂ and Cl₂, each have a shift that is fitted to measured formation enthalpies.", "The states at the Fermi level are averaged over about 0.1 eV.", "A label such as K1 counts that element's sites, in the structure's order.", "The formation energy is relative to bcc K, Co's fitted energy and solid Br₂.", "Our list of phases has no other structure of this formula, so none was compared.", "r²SCAN+U+rVV10 can choose the wrong magnetic order, or give one to a crystal that really has none."], "caution": "Some of these results are doubtful; see the notes after them.", "structure": {"cell": {"a": 11.321, "c": 6.62}, "sites": [["K", "3d", 0.043, 0.4811, 0], ["K", "3d", 0.288, 0.1944, 0.5049], ["Co", "1a", 0, 0, 0.0792], ["Co", "1b", "1/3", "2/3", 0.5807], ["Co", "1c", "2/3", "1/3", 0.7388], ["Br", "1a", 0, 0, 0.718], ["Br", "1b", "1/3", "2/3", 0.2181], ["Br", "3d", 0.0744, 0.2275, 0.2027], ["Br", "3d", 0.1938, 0.7574, 0.7021], ["Br", "3d", 0.4581, 0.2515, 0.9536], ["Br", "3d", 0.5354, 0.1257, 0.527]], "relaxed_in": "r²SCAN+U+rVV10 (U = 2.3 eV on Co)", "before_relaxation": {"source": "a calculated one from the Alexandria database", "space_group": "P3", "cell": {"a": 11.727, "c": 6.817}, "sites": [["K", "3d", 0.0326, 0.4654, 0], ["K", "3d", 0.2961, 0.2003, 0.5278], ["Co", "1a", 0, 0, 0.0992], ["Co", "1b", "1/3", "2/3", 0.5849], ["Co", "1c", "2/3", "1/3", 0.746], ["Br", "1a", 0, 0, 0.7519], ["Br", "1b", "1/3", "2/3", 0.2374], ["Br", "3d", 0.0724, 0.2154, 0.2216], ["Br", "3d", 0.1978, 0.747, 0.7086], ["Br", "3d", 0.4707, 0.2627, 0.9513], ["Br", "3d", 0.5399, 0.1375, 0.5432]]}}, "values": {"formation_energy_eV_per_atom": -1.247, "energy_above_hull_meV_per_atom": 66, "band_gap_eV": 0.0, "states_at_fermi_level_per_eV_per_atom": 0.51, "unenhanced_sommerfeld_coefficient_mJ_per_K2_per_mol_of_atoms": 1.21, "density_g_per_cm3": 3.46, "volume_Å3_per_atom": 31.94, "magnetic_order": "ferrimagnetic", "kind_of_order_is_decided_in_this_method": false, "net_moment_μB_per_formula_unit": 1.11, "dimensions_of_bonding": 3, "is_polar": true, "nearest_neighbours_Å": {"Co–Br": 2.39, "K–Br": 3.21}, "neighbours": {"K1": "8 Br at 3.22 to 3.86 Å", "K2": "8 Br (7 at 3.21 to 3.42 and 1 at 4.03 Å) and 2 Co at 4.03 and 4.06 Å [1 more Br at 4.70 Å]", "Co1 and Co2": "4 Br at 2.39 to 2.42 Å [CoBr₄ tetrahedron]", "Co3": "6 Br (3 at 2.49 and 3 at 2.50 Å) [CoBr₆ octahedron]", "Br1, Br2, Br3 and Br4": "1 Co at 2.39 to 2.42 Å and 3 K at 3.21 to 3.35 Å", "Br5": "1 Co at 2.50 Å and 4 K (2 at 3.24, 1 at 3.42 and 1 at 4.03 Å)", "Br6": "1 Co at 2.49 Å and 4 K (2 at 3.26, 1 at 3.54 and 1 at 3.86 Å)"}, "lowest_mixture_of_other_formulas": [{"formula": "K2CoBr4", "space_group": "P2_1/m", "share_of_atoms": 0.609, "formation_energy_eV_per_atom": -1.43, "structure_is_by_analogy": true}, {"formula": "KCoBr3", "space_group": "Pnma", "share_of_atoms": 0.217, "formation_energy_eV_per_atom": -1.208, "structure_is_by_analogy": true}, {"formula": "KBr3", "space_group": "Pnma", "share_of_atoms": 0.174, "formation_energy_eV_per_atom": -1.036, "structure_is_by_analogy": true}], "energy_above_that_mixture_meV_per_atom": 66}, "notes_on_the_results": {"notes": ["The magnetic order is undecided, since the lowest states are too close to rank with confidence.", "The Co ions lie on a symmetry axis and, by a rough count from the net moment, may have their d level partly filled. Uniform strains that split it led to no clearly lower state, but no run started from a Jahn–Teller distortion that alternates from ion to ion. So r²SCAN+U+rVV10 could have missed a gap that needs such a distortion, or an order of the orbitals or charges.", "Occupations of the d shells' natural orbitals, out of 1 for each spin, with U = 2.3 eV on Co: Co1, majority 1.00 × 5 and minority 0.98 × 2, 0.13, 0.12 × 2; Co2, majority 1.00 × 4, 0.99 and minority 0.99 × 2, 0.12 × 3; Co3, majority 1.00 × 3, 0.87 × 2 and minority 1.00 × 2, 0.27 × 2, 0.07.", "The electrons with a U may settle in several states, and this is the lowest that a search found in this cell.", "Any gap is under 0.05 eV. Its Fermi level lies about 0.1 eV below a gap of about 1.8 eV, with 2 holes between them for every 23 atoms.", "The crystal comes out as a metal with its U, which suits insulators: a U favours moments, and an order of charges or orbitals that would open a gap can be missed."]}, "run_times": {"relaxation_and_ground_state": ["The learned potential PET-OMat, first guess at the structure, which DFT may not use (23 atoms): 11 s on 4 vCPUs (AMD EPYC).", "r²SCAN+U+rVV10 single point, 34 runs (spin-polarised): from 18 s (23 atoms, 24 k-points, light settings) to 3.3 min (46 atoms, 81 k-points) on 16 vCPUs (Intel Xeon), summing to 34 min.", "r²SCAN+U+rVV10 single point, 6 runs (23 atoms, 9 k-points, spin-polarised, light settings): 27 to 66 s each on 4 vCPUs (Intel Xeon), summing to 5.2 min.", "r²SCAN+U+rVV10 search for the lowest filling of the orbitals, 2 runs (23 atoms, 9 k-points, spin-polarised, light settings): 2.0 to 84 min each on 4 vCPUs (Intel Xeon).", "r²SCAN+U+rVV10 relaxation (23 atoms, 72 k-points, spin-polarised, 6 steps): 88 s on 16 vCPUs (Intel Xeon).", "r²SCAN+U+rVV10 single point (23 atoms, 36 k-points, light settings): 2.1 min on 16 vCPUs (Intel Xeon).", "r²SCAN+U+rVV10 single point with band energies, 2 runs (23 atoms, 162 k-points, spin-polarised): 84 s (bands at 38 k-points) and 2.1 min (bands at 60 k-points) on 16 vCPUs (Intel Xeon).", "Together these used 17 vCPU-hours."]}}